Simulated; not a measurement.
{"subject": "Segregation of Cu in place of Si to the Σ3 (112)[1-10] symmetric tilt boundary of CoSi2 (fluorite)", "series": ["Guests in place of Si at the Σ3 (112)[1-10] symmetric tilt boundary of CoSi2 (fluorite), in which the guest changes", "Cu in place of Si at the grain boundaries of CoSi2 (fluorite), in which the boundary changes"], "method": "Plane-wave PAW r²SCAN, at a cutoff of 510 eV, with no spin–orbit coupling, zero-point energy or entropy. The periodic cell has 198 sites and one guest for every 1.04 nm² of the boundary, 9.2 Å from its images. Its size is fixed, and its second boundary, whose atoms are held, is 12.1 Å away. The learned potential PET-MAD proposed forms at the boundary from 91 starts. r²SCAN relaxed 6 of those forms, mostly the likeliest to be lowest. The perfect crystal, in a cell of 96 sites, was searched likewise. Throughout, the perfect crystal included, the guest replaces one Si atom. It may prefer another sort of site, which isn't compared here. A guest beside a vacancy wasn't tried, and a large one may lie lower there. Relaxations ran to 0.015 eV/Å, looser than the program's default, on 4 k-points with a Gaussian smearing of 0.25 eV. Each energy is a single point on 24 k-points, at a smearing of 0.15 eV, with a search for lower electronic states, extrapolated to no smearing. In those the program solves a few k-points and interpolates to the rest, which isn't its default, and the search's trials take a coarser mesh. The other cells' meshes are about as dense. The other methods are such single points on r²SCAN's lowest structures, scaled to their own volume of CoSi2: PBEsol (390 eV, lengths × 0.9993) and RPBE (390 eV, lengths × 1.0144). Neighbours are an element's atoms up to 1.25 times as far as its nearest. A segregation energy is a form's energy less that of the guest's lowest form in the perfect crystal, so a negative one means that the boundary binds it. Whether the guest would dissolve or precipitate isn't tested.", "known_errors": "In our tests on 6 cases in conducting compounds, twice the area moved the lowest segregation energy by 0.03 eV on average (3% of the mean size, and at most 0.05 eV), and the change in the work of separation by 0.02 eV on average (2% of the mean size, and at most 0.03 eV). Harder searches on other potentials found a form over 0.05 eV lower, in the bulk or at the boundary, in 1 of 20 random cases, and on the faces in 1 of 20. The wider cells were of NiAl, RuAl and TiN, the searches were in those, ZrN and TaN, and neither had a silicide or an antisite. ", "lab_check": "Too few measurements could be compared to pass or fail our segregation energies in conducting compounds. Against the only one, a loosely measured free energy in NiAl, r²SCAN bound the guest too strongly, by 438% of the measured size.", "clean_boundary": {"method": "r²SCAN", "crystal": "fluorite", "sigma": 3, "disorientation_deg": 60.0, "energy_J_m2": 0.712, "excess_volume_A": 0.14, "work_of_separation_J_m2": 3.52, "roomiest_hole_radius_A": 2.33, "roomiest_hole_radius_in_the_bulk_A": 2.3, "repeat_in_coincidence_cells": 1, "found_by": "A search of 869 trials on interatomic potentials, ranked by the learned PET-MAD, varied the grains' slide, the boundary's number of atoms and its repeat, at the crystal's composition. r²SCAN relaxed the lowest candidates, and this is the lowest of those that ended soundly, or the simplest that ties with it."}, "in_the_perfect_crystal": [{"form": "in place of Si", "r²SCAN": {"site_without_the_guest": {"neighbours": "4 Co at a mean 2.30 Å and 6 Si at a mean 2.66 Å", "Voronoi_volume_A3": 13.5}, "guest_to_neighbours_A": {"Co": [2.33, 2.33, 2.33, 2.33], "Si": [2.67, 2.67, 2.67, 2.67, 2.67, 2.67]}, "guest_Voronoi_volume_A3": 13.8, "largest_move_of_the_host_A": 0.03, "guest_Bader_charge_e": 0.09}}], "at_the_boundary": [{"form": "in place of Si, 1.3 Å from the plane", "such_places_per_nm2": 2.89, "r²SCAN": {"site_without_the_guest": {"neighbours": "4 Co at a mean 2.36 Å and 6 Si at a mean 2.60 Å", "Voronoi_volume_A3": 13.2}, "guest_to_neighbours_A": {"Si": [2.36, 2.46, 2.46, 2.63, 2.63, 2.71], "Co": [2.44, 2.47, 2.56, 2.57, 2.69]}, "guest_Voronoi_volume_A3": 13.1, "largest_move_of_the_host_A": 0.19, "guest_Bader_charge_e": 0.02, "segregation_energy_eV": -1.2}}, {"form": "in place of Si, on the plane (the roomiest site)", "such_places_per_nm2": 2.89, "r²SCAN": {"site_without_the_guest": {"neighbours": "3 Co at a mean 2.29 Å and 5 Si at a mean 2.64 Å", "Voronoi_volume_A3": 15.8}, "guest_to_neighbours_A": {"Si": [2.39, 2.55, 2.55, 2.83, 2.84, 2.87], "Co": [2.42, 2.45, 2.71]}, "guest_Voronoi_volume_A3": 16.7, "largest_move_of_the_host_A": 0.45, "guest_Bader_charge_e": 0.07, "segregation_energy_eV": -0.85}}, {"form": "in place of Si, 0.1 Å from the plane (the tightest site)", "such_places_per_nm2": 2.89, "r²SCAN": {"site_without_the_guest": {"neighbours": "5 Co at a mean 2.35 Å and 6 Si at a mean 2.77 Å", "Voronoi_volume_A3": 13.2}, "guest_to_neighbours_A": {"Si": [2.38, 2.38, 2.52, 2.83], "Co": [2.41, 2.41, 2.48, 2.48, 2.6]}, "guest_Voronoi_volume_A3": 13.3, "largest_move_of_the_host_A": 0.34, "guest_Bader_charge_e": -0.04, "segregation_energy_eV": -0.8}}, {"form": "in place of Si, 1.4 Å from the plane", "such_places_per_nm2": 2.89, "r²SCAN": {"site_without_the_guest": {"neighbours": "3 Co at a mean 2.26 Å and 6 Si at a mean 2.57 Å", "Voronoi_volume_A3": 13.3}, "guest_to_neighbours_A": {"Si": [2.34, 2.44, 2.44, 2.56, 2.56, 2.62], "Co": [2.39, 2.39, 2.44]}, "guest_Voronoi_volume_A3": 13.1, "largest_move_of_the_host_A": 0.14, "guest_Bader_charge_e": -0.18, "segregation_energy_eV": -0.65}}, {"form": "in place of Si, 1.2 Å from the plane", "such_places_per_nm2": 2.89, "r²SCAN": {"site_without_the_guest": {"neighbours": "4 Co at a mean 2.30 Å and 6 Si at a mean 2.71 Å", "Voronoi_volume_A3": 13.7}, "guest_to_neighbours_A": {"Co": [2.33, 2.38, 2.38, 2.5], "Si": [2.36, 2.46, 2.47, 2.86]}, "guest_Voronoi_volume_A3": 14.2, "largest_move_of_the_host_A": 0.16, "guest_Bader_charge_e": -0.03, "segregation_energy_eV": -0.59}}, {"form": "in place of Si, 2.1 Å from the plane", "such_places_per_nm2": 2.89, "r²SCAN": {"site_without_the_guest": {"neighbours": "4 Co at a mean 2.35 Å and 6 Si at a mean 2.62 Å", "Voronoi_volume_A3": 13.4}, "guest_to_neighbours_A": {"Si": [2.35, 2.39, 2.39, 2.63, 2.63, 2.74], "Co": [2.47, 2.47, 2.47, 2.54]}, "guest_Voronoi_volume_A3": 13.0, "largest_move_of_the_host_A": 0.23, "guest_Bader_charge_e": -0.02, "segregation_energy_eV": -0.55}}], "lowest_form": {"segregation_energy_eV": {"r²SCAN": -1.2, "PBEsol": -1.13, "RPBE": -1.06}, "agreement": "The methods agree on the sign. In r²SCAN, PBEsol and RPBE the boundary binds the guest. They span 0.14 eV, or 12% of the largest."}, "cohesion": {"method": "The cell is parted at the weakest cut that was found for the clean boundary (others may be as weak) by 13 Å of vacuum, with a dipole correction, and relaxed. The change in the work of separation is the guest's energy on the faces less that in its lowest form at the boundary (Rice and Wang's measure), so a positive one strengthens it and a negative one embrittles it. This is ideal brittle parting, with no plasticity, and it matters only as far as the guest gathers there. r²SCAN relaxed 4 of the potential's forms on the faces.", "lab_check": "Too few measurements could be compared to pass or fail our changes to cohesion in conducting compounds. r²SCAN had the right sign for 0 of 2 guests that mechanical tests find to strengthen NiAl's boundaries, or for 2 of 2 with the guest left where the cut finds it. No other compound was checked.", "doubts": ["Some of these results are doubtful; see the notes after them."], "with_the_guest_in_its_lowest_form_on_or_just_under_either_face": {"form": "in place of Si, 0.5 Å beneath the outermost plane of a face that ends in Si, though open to the vacuum", "r²SCAN": {"site_without_the_guest": {"neighbours": "2 Co at a mean 2.21 Å and 3 Si at a mean 2.56 Å"}, "guest_off_that_site_A": 1.01, "guest_to_neighbours_A": {"Si": [2.27, 2.27, 2.56], "Co": [2.53, 2.53]}, "largest_move_of_the_host_A": 0.26, "guest_Bader_charge_e": -0.09, "change_in_work_function_eV": 0.01, "segregation_energy_eV": -1.36}, "change_in_work_of_separation_eV_per_guest": {"r²SCAN": -0.16, "PBEsol": -0.17, "RPBE": -0.25}, "at_this_coverage": {"r²SCAN": {"J_m2": -0.02, "percent_of_the_clean_work": -0.7}}, "agreement": "The methods agree on the sign. In r²SCAN, PBEsol and RPBE it lowers the work of separation of the boundary. They span 0.09 eV, or 36% of the largest."}, "with_the_guest_left_where_that_cut_finds_it": "That cut misses the guest, which stays 2.0 Å under a face.", "notes_on_the_results": {"doubts": ["So its faces are metastable, and the value of a guest that disturbs them is unsure by up to about 0.9 eV."]}}, "structure": {"about": "The lowest form at the boundary, relaxed in r²SCAN, in Å, from the guest outwards. The boundary is normal to z.", "cell": [[11.276, 0.0, 0.0], [0.0, 9.207, 0.0], [0.0, 0.0, 24.144]], "atoms": "Cu 0.00 0.00 0.00; Si 0.00 -0.77 2.23; Co 0.00 -0.68 -2.35; Si 1.89 1.24 0.97; Si -1.89 1.24 0.97; Co 0.00 2.47 -0.03; Co -1.99 -1.24 1.04; Co 1.99 -1.24 1.04; Si 1.84 -1.39 -1.26; Si -1.84 -1.39 -1.26; Co 0.00 1.56 2.19; Si 0.00 1.60 -2.18; Si 0.00 -2.97 -2.25; Si 3.77 -0.09 -0.12; Si -3.77 -0.09 -0.12; Si 1.87 3.10 -1.15; Si -1.87 3.10 -1.15; Si 1.89 0.09 -3.39; Si -1.89 0.09 -3.39; Si 1.88 -3.53 1.20; Si -1.89 -3.53 1.20; Co 1.89 -3.69 -1.04; Co -1.90 -3.69 -1.04; Si 1.89 -2.17 3.28; Si -1.89 -2.17 3.28; Co 3.74 2.28 -0.04; Co -3.74 2.28 -0.05; Si 0.00 3.87 2.12; Si 0.00 0.85 4.36; Co 3.76 -0.69 -2.30; Co -3.77 -0.69 -2.30; Si -3.76 -0.68 2.34; Si 3.76 -0.68 2.34; Si 1.86 2.37 3.33; Si -1.86 2.37 3.33; Co -1.88 2.40 -3.30; Co 1.88 2.40 -3.30; Si 0.00 -4.54 -0.20; Co 0.00 -1.47 4.37; Si -3.76 1.60 -2.25; Si 3.76 1.60 -2.25; Si 0.00 -1.46 -4.46; Co 3.77 1.63 2.30; Co -3.77 1.63 2.30; Si 3.76 -2.99 -2.26; Si -3.76 -2.99 -2.26; Si 0.00 3.13 -4.39; Si 0.00 -3.77 4.34; Co 0.00 -3.77 -4.38; Si 3.75 3.90 2.13; Si -3.76 3.90 2.13; Co -5.64 -1.09 1.02; Co 1.87 -4.52 3.18; Co -1.88 -4.52 3.18; Si 1.87 -0.67 5.49; Si -1.87 -0.67 5.49; Si 3.76 0.87 4.42; Si -3.76 0.87 4.42; Si 5.64 1.32 0.98; Si 1.88 -4.51 -3.28; Si -1.88 -4.51 -3.28; Co -1.88 -0.70 -5.56; Co 1.88 -0.70 -5.56; Si 3.76 4.57 -0.21; Si -3.76 4.57 -0.21; Si 5.64 -1.48 -1.27; Co 3.76 -1.47 4.42; Co -3.77 -1.47 4.42; Co 1.87 1.63 5.48; Si -1.88 1.61 -5.48; Si 1.88 1.60 -5.48; Co -1.87 1.63 5.48; Si -3.76 -1.47 -4.47; Si 3.76 -1.47 -4.47; Si 5.64 3.05 -1.15; Si -1.88 -3.01 -5.49; Si 1.88 -3.01 -5.49; Si 5.64 0.08 -3.39; Si -3.76 3.14 -4.40; Si 3.76 3.14 -4.40; Si 0.00 0.04 -6.66; Si 5.64 -3.48 1.16; Si 5.64 -2.14 3.26; Co 5.64 -3.76 -1.07; Si 3.75 -3.76 4.35; Si -3.76 -3.76 4.34; Co -3.76 -3.77 -4.39; Co 3.76 -3.77 -4.39; Si 0.00 -2.20 6.56; Si 1.87 3.94 5.41; Si -1.88 3.94 5.41; Co -5.64 2.38 -3.31; Co 0.00 2.35 -6.56; Si 0.00 2.40 6.57; Si 5.64 2.41 3.36; Si 3.76 0.04 -6.66; Si -3.76 0.04 -6.66; Co 5.64 -4.46 3.15; Si 3.76 -2.20 6.58; Si -3.76 -2.20 6.58; Si 5.64 -0.66 5.51; Co 0.00 -4.50 6.51; Co -3.76 2.35 -6.57; Co 3.76 2.35 -6.57; Si 1.88 0.88 7.65; Si -1.88 0.88 7.65; Si 3.75 2.40 6.57; Si -3.75 2.40 6.57; Si -5.64 -4.53 -3.30; Co -5.64 -0.70 -5.56; Si 0.00 -4.54 -6.56; Co 1.87 -1.43 7.67; Co -1.88 -1.43 7.67; Si 5.64 1.60 -5.49; Co 5.64 1.65 5.50; Si 1.88 -1.46 -7.72; Si -1.88 -1.46 -7.72; Si -5.64 -3.01 -5.49; Si 1.88 3.13 -7.64; Si -1.88 3.13 -7.64; Si 1.88 -3.73 7.60; Si -1.88 -3.73 7.60; Co 1.88 -3.74 -7.66; Co -1.88 -3.74 -7.66; Si 5.64 3.96 5.41; Co 3.76 -4.50 6.51; Co -3.76 -4.50 6.51; Si 0.00 -0.66 8.76; Si 3.76 -4.54 -6.56; Si -3.76 -4.54 -6.56; Si 0.00 1.59 -8.70; Co 0.00 1.64 8.75; Co 0.00 -0.74 -8.91; Si 0.00 -3.07 -8.82; Si 0.00 3.94 8.69; Si 5.64 0.88 7.67; Si 3.75 -0.66 8.76; Si -3.76 -0.66 8.76; Si 3.76 1.59 -8.70; Si -3.76 1.59 -8.70; Co 5.64 -1.42 7.68; Co 3.75 1.64 8.75; Co -3.76 1.64 8.75; Si 5.64 -1.46 -7.72; Co 3.76 -0.74 -8.91; Co -3.76 -0.74 -8.91; Si 5.64 3.13 -7.65; Si 3.76 -3.08 -8.82; Si -3.76 -3.08 -8.82; Si 1.88 0.07 -9.95; Si -1.88 0.07 -9.95; Si 5.64 -3.73 7.60; Co 1.88 2.35 -9.77; Co -1.88 2.35 -9.77; Co 5.64 -3.74 -7.66; Si 1.88 -2.18 9.81; Si -1.88 -2.18 9.81; Si 3.76 3.94 8.69; Si -3.76 3.94 8.69; Si 1.88 2.43 9.82; Si -1.88 2.43 9.82; Si 1.88 -4.55 -9.74; Si -1.88 -4.55 -9.74; Co -1.88 -4.49 9.77; Co 1.88 -4.49 9.77; Si 0.00 0.97 10.92; Si 0.00 -1.71 -10.92; Co 0.00 -1.43 11.00; Si 0.00 2.72 -11.06; Si 0.00 -3.71 10.80; Si 5.64 0.07 -9.95; Co 5.64 2.35 -9.77; Si -5.64 -2.18 9.82; Si 5.64 2.42 9.82; Si -3.76 0.97 10.92; Si 3.76 0.97 10.92; Si 3.76 -1.71 -10.92; Si -3.76 -1.71 -10.92; Co 3.76 -1.43 11.00; Co -3.76 -1.43 11.00; Co 0.00 -4.10 -11.05; Si 3.76 2.72 -11.06; Si -3.76 2.72 -11.06; Si 1.88 -0.55 11.86; Si -1.88 -0.55 11.86; Si -3.76 -3.71 10.80; Si 3.76 -3.71 10.80; Si 5.64 -4.55 -9.74; Co -5.64 -4.49 9.77; Co 1.88 1.74 12.04; Co -1.88 1.74 12.04; Co 3.76 -4.10 -11.05; Co -3.76 -4.10 -11.05; Si 1.88 4.11 11.95; Si -1.88 4.11 11.95; Si 5.64 -0.55 11.86; Co 5.64 1.74 12.04; Si 5.64 4.11 11.95"}, "run_times": ["relaxations with the learned potential PET-MAD, which propose the guest's sites, 3 runs (96 to 198 atoms): 56 to 422 s each on 16 vCPUs (AMD EPYC, Intel Xeon).", "r²SCAN relaxation, 11 runs (96 to 198 atoms): 70 to 739 s each on 8 vCPUs (AMD EPYC, Intel Xeon).", "r²SCAN single point, with a search for lower electronic states, in the DFT code, 2 runs (96 atoms): 477 to 558 s each on 8 vCPUs (AMD EPYC).", "PBEsol stresses of the perfect crystal, for its lattice, in the DFT code (3 atoms): 6 s on 16 vCPUs (AMD EPYC).", "PBEsol single point, with a search for lower electronic states, in the DFT code, 2 runs (96 atoms): 176 to 271 s each on 8 vCPUs (AMD EPYC).", "RPBE stresses of the perfect crystal, for its lattice, in the DFT code (3 atoms): 6 s on 16 vCPUs (AMD EPYC).", "RPBE single point, with a search for lower electronic states, in the DFT code, 2 runs (96 atoms): 163 to 265 s each on 8 vCPUs (AMD EPYC).", "r²SCAN single point, with a search for lower electronic states, in the DFT code, 7 runs (198 atoms): 947 to 2,251 s each on 16 vCPUs (AMD EPYC, AMD EPYC 9755, Intel Xeon).", "PBEsol single point, with a search for lower electronic states, in the DFT code (198 atoms): 580 s on 16 vCPUs (Intel Xeon).", "PBEsol single point, with a search for lower electronic states, in the DFT code, 2 runs (198 atoms): 26 to 36 s each on one H200.", "RPBE single point, with a search for lower electronic states, in the DFT code (198 atoms): 597 s on 16 vCPUs (Intel Xeon).", "RPBE single point, with a search for lower electronic states, in the DFT code, 2 runs (198 atoms): 25 to 41 s each on one H200.", "r²SCAN relaxation (198 atoms): 17 s on one H200.", "r²SCAN relaxation, 6 runs (198 atoms): 286 to 741 s each on 16 vCPUs (AMD EPYC, Intel Xeon, Intel Xeon 6975P-C).", "r²SCAN single point, with a search for lower electronic states, in the DFT code (198 atoms): 78 s on one H200.", "r²SCAN single point, with a search for lower electronic states, in the DFT code, 3 runs (198 atoms): 729 to 962 s each on 32 vCPUs (AMD EPYC, Intel Xeon).", "PBEsol single point, with a search for lower electronic states, in the DFT code, 2 runs (198 atoms): 34 to 35 s each on one H100.", "RPBE single point, with a search for lower electronic states, in the DFT code, 2 runs (198 atoms): 33 to 37 s each on one H100."]}